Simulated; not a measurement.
{"defect": "interstitial O", "place": "0.1 Å into the monolayer MoS₂ from interface 1, monolayer MoS₂ under amorphous HfO₂", "stack": "amorphous HfO₂ on monolayer MoS₂", "series": ["interstitial O in a stack of amorphous HfO₂ on monolayer MoS₂, by its depth at interface 1, monolayer MoS₂ under amorphous HfO₂", "interstitial O beside site 7 in a stack of amorphous HfO₂ on monolayer MoS₂, and in stacks of the same bonding, by the sheet's metal"], "model": "The clean cell has 198 atoms and is 12.7 × 11.0 Å in the plane. It repeats 6 Å of monolayer MoS₂ and 13 Å of amorphous HfO₂, with no vacuum. The periodic stack alternates unstrained monolayer MoS₂ with amorphous HfO₂, whose outermost O atoms are 11 Å apart, across van der Waals gaps. One S atom has a weak bond of 2.9 Å to an exposed Hf. The oxide's faces have 2.9 hydroxyl groups per nm². The oxide was melted and quenched alone, between flat walls, on the learned potential NEP89, and then annealed on the learned potential PET-MAD, while a restraint kept the film from polarising along the normal. This one was chosen from 8 that r²SCAN+rVV10 relaxed, by their energies, gaps, built-in fields and odd coordinations. r²SCAN+rVV10 aged it by keeping whichever of 252 local disturbances lowered it without ordering the glass further, and relaxed its atoms and its period. It is one model of many possible local structures.", "method": "Plane-wave PAW DFT in our DFT code, with waves that fade out about a cutoff of 510 eV and end at 561, the one k-point (¼, ¼, ¼) and 0.01 eV of Gaussian smearing. The meta-GGA r²SCAN and the screened hybrid HSE06 each relaxed all the atoms, at a fixed lattice. In this stack r²SCAN has rVV10 and HSE06 has D3(BJ), and the others have no dispersion. In the model that corrects for periodic images, the sheet has its bulk crystal's permittivities over one layer's spacing, and a further 0.6 Å of vacuum, with smoothed edges, parts it from the insulator on each side. That width was fitted to the far atoms' potentials in 58 charged states of such stacks with glasses, and in five with h-BN. The learned potential PET-MAD, which knows no charge, relaxed 72 starts near this site and proposed 29 forms. Rough neutral single points, and then the relaxed states' orbitals, suggested which charges could be stable with the Fermi level between about -0.2 and 2.4 eV on HSE06's scale below. No charge past ±4 was tried, nor past ±2 in a cell that differs from the clean one only by an O atom or an added H. r²SCAN relaxed the likeliest forms, and some that were built by rule, with the charge +1, 0, −1 or −2. In each charge that it held, it also relaxed any new form among the lowest two that another learned potential found from those forms and 32 or more distortions. That search had two rounds, whose starts and forms are counted together, repeats included. The second had more and other distortions, and handed up to twice as many forms to r²SCAN. HSE06 relaxed the lowest of them and further starts, with the charge +1, 0, −1 or −2. Each charge's lowest state was then solved again, in every functional, with a free spin and a search for lower electronic states. A charge counts only if it stays at the defect. Its periodic images are removed by this study's own solution of Komsa and Pasquarello's model, with a Gaussian charge and a fitted dipole between layers of calculated permittivity, lined up at the far atoms. As a check, HSE06 relaxed each state again in a cell of twice the area, without that search. A layer's band edges are calculated apart, in the same functional on a k-mesh, and lined up by the potential at its inner atoms. They are the bulk material's, and lack a thin layer's confinement, though a monolayer's are those of the lone sheet. A crystal's have r²SCAN's shift from spin–orbit coupling, which nothing else has, and a glass's lie in the tails of its bands. No energy has vibrations or temperature.", "known_errors": "Against 10 measured levels of dangling bonds at Si and SiC under SiO₂, HSE06 was 0.58 eV off on average (28% of the gap). That failed our check, as it did no better between like cases than predicting no change. On Si its +1/0 levels were on average 0.31 eV too low (28%), and its 0/−1 levels 0.13 eV too high (12%). On SiC those of a C adatom over a second-layer C, which may not be the measured centre, were 2.01 eV too high (62%). Against 46 measured levels of main-group defects in bulk crystals, placed in the middle of such stacks' channels, HSE06 gave a value for 43, and was 0.13 eV off on average (7% of the gap). That missed our marks, but beat predicting no change between like cases. Against 24 measured levels of transition metals placed likewise, HSE06 was 0.18 eV off on average (13% of the gap). That passed our check. Against 9 measured levels in insulators, which are less surely assigned, HSE06 gave a value for 7, and was 0.54 eV off on average (8% of the insulator's calculated gap), mostly too low. That missed our marks, but beat predicting no change between like cases. Against 36 measured valence offsets at insulators, HSE06 was 0.73 eV off on average (36% of their size), mostly too low. That missed our marks, but beat predicting no change between like cases. HSE06's isotropic hyperfine couplings were a median of 22% from 9 measured ones. That missed our marks, but beat predicting no change between like cases. A 4×4 k-mesh moved r²SCAN's formation energies of seven defects by up to 0.03 eV (about 1%) in a stack on Si that is 12 Å wide, and a Si vacancy's by 0.18 eV (about 5%) in one of 11 Å. The search for forms had one round unless the method says two, and it can miss a lower one, above all in a glass. After one round, a harder search put some charge over 0.1 eV lower in r²SCAN in 18 of 70 random defects, by 0.55 eV on average (19% of those formation energies) and up to 1.3. After two, a third round did so in 8 of 50 others, by 0.47 eV on average (23% of those formation energies) and up to 1.0. A state with fewer than two unpaired electrons had our DFT code's light search for lower electronic states, and its standard one lowered none of 180 such states. In 139 defects, VASP's r²SCAN levels on the same structures differed by 0.02 eV on average (0.8% of the first layer's HSE06 gap).", "notes": ["In HSE06's charge −2 one of the stack's own H atoms has left its bond (O155–H191), which makes another defect. Its energy and levels include that reaction."], "conventions": "Edges, levels and orbitals count from each functional's own valence edge of monolayer MoS₂, where that layer comes nearest to the defect. A formation energy has the Fermi level there, and exchanges atoms with O₂ molecules. Atoms keep their numbers in the clean stack. The near atoms' places count from the defect's centre, with z across the layers. Each is at its periodic image nearest that, so a bond may cross the cell's edge. An IAO charge is an atom's charge in our DFT code's intrinsic atomic orbitals. A distortion leaves out any shift of the whole sheet against the film.", "band_edges_eV": {"HSE06": {"monolayer MoS₂": {"valence": 0.0, "conduction": 2.12}, "amorphous HfO₂": {"valence": -0.82, "conduction": 4.74}}, "HISS": {"monolayer MoS₂": {"valence": 0.0, "conduction": 2.14}, "amorphous HfO₂": {"valence": -1.25, "conduction": 5.1}}, "TASK": {"monolayer MoS₂": {"valence": 0.0, "conduction": 1.76}, "amorphous HfO₂": {"valence": -0.36, "conduction": 4.96}}, "r²SCAN": {"monolayer MoS₂": {"valence": 0.0, "conduction": 1.73}, "amorphous HfO₂": {"valence": -0.41, "conduction": 4.0}}}, "lowest held charges as the Fermi level rises through the gap of monolayer MoS₂": {"HSE06": ["0", "−2"], "HISS": ["0", "−2"], "TASK": ["0", "−2"], "r²SCAN": ["0", "−2"]}, "charge_transition_levels": [{"charges": "0/−1", "eV": {"HSE06": 2.02, "TASK": 1.95, "r²SCAN": 1.71}, "against monolayer MoS₂": {"in the gap": ["HSE06", "r²SCAN"], "over the conduction edge": ["TASK"]}, "in_HSE06": {"both_charges_can_be_the_lowest": false, "mass_weighted_distortion_angstrom_root_u": 3.6, "note": "The two charges differ in their bonds, so the distortion and any relaxation energy include that rebonding, which may have a barrier.", "from the edges of monolayer MoS₂, eV": {"over_valence": 2.02, "under_conduction": 0.1}, "from the edges of amorphous HfO₂, eV": {"over_valence": 2.84, "under_conduction": 2.71}, "at the fixed atoms of charge −1": {"vertical_level_eV": 1.6, "relaxation_energy_eV": 0.43}, "eV in a cell of twice the area": 2.07}}, {"charges": "0/−2", "eV": {"HSE06": 1.56, "HISS": 1.66, "TASK": 1.46, "r²SCAN": 1.15}, "against monolayer MoS₂": {"in the gap": ["HSE06", "HISS", "TASK", "r²SCAN"]}, "in_HSE06": {"both_charges_can_be_the_lowest": true, "note": "The two charges differ in their bonds, so the distortion and any relaxation energy include that rebonding, which may have a barrier.", "from the edges of monolayer MoS₂, eV": {"over_valence": 1.56, "under_conduction": 0.56}, "from the edges of amorphous HfO₂, eV": {"over_valence": 2.38, "under_conduction": 3.18}, "eV in a cell of twice the area": 1.56}}, {"charges": "−1/−2", "eV": {"HSE06": 1.09, "TASK": 0.97, "r²SCAN": 0.58}, "against monolayer MoS₂": {"in the gap": ["HSE06", "TASK", "r²SCAN"]}, "in_HSE06": {"both_charges_can_be_the_lowest": false, "note": "The two charges differ in their bonds, so the distortion and any relaxation energy include that rebonding, which may have a barrier.", "from the edges of monolayer MoS₂, eV": {"over_valence": 1.09, "under_conduction": 1.03}, "from the edges of amorphous HfO₂, eV": {"over_valence": 1.91, "under_conduction": 3.64}, "eV in a cell of twice the area": 1.04}}], "U = E(q+1) + E(q−1) − 2E(q), in eV, by q": {"−1": {"HSE06": -0.93, "TASK": -0.99, "r²SCAN": -1.13}}, "charge_states": [{"charge": "0", "formation_energy_eV": {"HSE06": -0.83, "HISS": -0.65, "r²SCAN": -0.93}, "in_HSE06": {"net_spin_moment_mu_B": 0, "atoms": [{"atom": "O199", "bonds_angstrom": {"S18": 1.495}, "iao_charge": -0.87}], "new_bonds_angstrom": {"S18–O199": 1.5}, "largest_move_of_a_host_atom_angstrom": {"within 5 Å": 1.23, "beyond": 0.27}, "included_correction_for_periodic_images_eV": 0.0, "near_atoms_angstrom": {"O199": [0.0, 0.0, 0.0], "S18": [0.04, -0.02, -1.49], "H192": [1.06, -1.41, 0.91], "H191": [1.82, 1.84, 1.11], "Hf53": [-0.77, 1.03, 2.53], "O137": [1.9, -1.72, 1.26], "O155": [1.78, 1.28, 1.9], "O124": [-2.21, -0.46, 2.22], "O157": [0.16, -0.88, 3.13], "S7": [-3.1, -0.03, -1.42], "S21": [-1.51, 2.74, -1.43], "Mo17": [-1.54, -0.96, -2.96], "S39": [-1.51, -2.79, -1.42], "Mo32": [0.08, 1.84, -2.96], "S33": [1.67, 2.74, -1.4], "Mo29": [1.69, -0.96, -2.93], "O183": [-2.03, 2.35, 1.71]}}, "change of HSE06's formation energy in a cell of twice the area, eV": 0.01, "higher_forms_without_the_electronic_search": {"r²SCAN": [{"eV_higher": 0.27, "net_spin_moment_mu_B": 0, "new_bonds_angstrom": {"S18–O199": 1.51, "Hf53–O199": 2.78, "Hf58–O159": 2.51}, "broken_bonds_angstrom": {"Hf53–O155": 3.01}}, {"eV_higher": 0.54, "net_spin_moment_mu_B": 0, "new_bonds_angstrom": {"S7–O199": 1.48}}, {"eV_higher": 1.0, "net_spin_moment_mu_B": 0, "new_bonds_angstrom": {"Hf53–O199": 2.27, "Hf73–O199": 2.23, "O124–O199": 1.49}}, {"eV_higher": 1.66, "net_spin_moment_mu_B": 0, "new_bonds_angstrom": {"Mo17–O199": 2.17, "S18–Hf70": 3.09, "S18–O199": 1.57}}, {"eV_higher": 1.74, "net_spin_moment_mu_B": 0, "new_bonds_angstrom": {"S7–O199": 1.56, "Mo20–O199": 2.12}, "broken_bonds_angstrom": {"S7–Mo20": 3.03}}]}}, {"charge": "−1", "formation_energy_eV": {"HSE06": 1.2, "r²SCAN": 0.78}, "in_HSE06": {"net_spin_moment_mu_B": 1, "atoms": [{"atom": "O199", "bonds_angstrom": {"S18": 1.507, "Hf53": 2.485}, "bond_angles_degrees": [167.1], "iao_charge": -0.86}, {"atom": "Mo29", "bonds_angstrom": {"S18": 2.355, "S19": 2.377, "S46": 2.402, "S31": 2.412, "S30": 2.417, "S47": 2.425}, "iao_charge": 0.33, "iao_charge_in_the_clean_stack": 0.4}], "new_bonds_angstrom": {"S18–O199": 1.51, "Hf53–O199": 2.49}, "largest_move_of_a_host_atom_angstrom": {"within 5 Å": 0.49, "beyond": 0.38}, "hirshfeld_spins": {"Mo29": 0.45, "Mo48": 0.18, "Mo1": 0.09}, "hyperfine_couplings_MHz": [{"atom": "S18", "isotope": "S-33", "isotropic": 95.3, "principal_values": [92.5, 96.4, 97.1]}, {"atom": "Mo29", "isotope": "Mo-95", "isotropic": 18.7, "principal_values": [-11.1, 32.2, 35.1]}, {"atom": "O199", "isotope": "O-17", "isotropic": -18.5, "principal_values": [-29.0, -14.0, -12.5]}, {"atom": "Mo48", "isotope": "Mo-95", "isotropic": 7.2, "principal_values": [-3.9, 6.9, 18.4]}], "localised_orbitals": [{"eV": 1.59, "spin": "up", "filling": 1.0, "share_on_the_near_atoms": 0.36, "largest_shares": {"Mo29": 0.25, "Mo48": 0.14, "Mo1": 0.11, "S18": 0.04}}], "included_correction_for_periodic_images_eV": 0.02, "near_atoms_angstrom": {"O199": [-0.2, 0.28, 0.12], "S18": [-0.05, 0.12, -1.38], "Hf53": [-0.75, 0.98, 2.44], "H191": [1.81, 1.81, 1.1], "O155": [1.79, 1.27, 1.9], "O137": [1.91, -1.81, 1.31], "H192": [1.65, -2.39, 0.59], "O124": [-2.2, -0.5, 2.21], "O157": [0.17, -0.92, 3.15], "Mo29": [1.51, -0.8, -2.87], "S39": [-1.53, -2.71, -1.42], "Mo17": [-1.56, -0.85, -2.94], "S7": [-3.15, 0.05, -1.41], "Mo32": [0.02, 1.9, -2.94], "S30": [3.23, 0.0, -1.37], "S33": [1.62, 2.81, -1.39], "O183": [-2.03, 2.32, 1.72], "S21": [-1.56, 2.83, -1.43], "S46": [1.66, -2.75, -1.48], "S19": [0.01, 0.08, -4.49], "S31": [3.19, 0.02, -4.4], "S47": [1.65, -2.64, -4.45]}}, "change of HSE06's formation energy in a cell of twice the area, eV": 0.06, "higher_forms_without_the_electronic_search": {"r²SCAN": [{"eV_higher": 0.48, "net_spin_moment_mu_B": 1, "new_bonds_angstrom": {"Hf53–O199": 2.19, "Hf58–O159": 2.48, "Hf73–O199": 2.19}, "broken_bonds_angstrom": {"Hf53–O155": 3.03, "Hf73–O141": 2.89, "Hf79–O120": 2.99}}]}}, {"charge": "−2", "formation_energy_eV": {"HSE06": 2.29, "HISS": 2.66, "r²SCAN": 1.36}, "in_HSE06": {"net_spin_moment_mu_B": 0, "atoms": [{"atom": "O199", "bonds_angstrom": {"H191": 0.993, "Hf53": 1.961}, "bond_angles_degrees": [106.1], "iao_charge": -0.83}, {"atom": "Hf53", "bonds_angstrom": {"O199": 1.961, "O183": 1.969, "O124": 2.038, "O110": 2.092, "O120": 2.21, "O157": 2.505}, "iao_charge": 1.56, "iao_charge_in_the_clean_stack": 1.6}, {"atom": "O155", "bonds_angstrom": {"Hf59": 1.986, "Hf70": 2.006}, "bond_angles_degrees": [135.7], "iao_charge": -0.8, "iao_charge_in_the_clean_stack": -0.85}, {"atom": "H191", "bonds_angstrom": {"O199": 0.993}, "iao_charge": 0.36, "iao_charge_in_the_clean_stack": 0.37}], "new_bonds_angstrom": {"Hf53–O199": 1.96, "H191–O199": 0.99}, "broken_bonds_angstrom": {"Hf53–O155": 3.36, "O155–H191": 1.55}, "largest_move_of_a_host_atom_angstrom": {"within 5 Å": 1.7, "beyond": 0.29}, "included_correction_for_periodic_images_eV": 0.25, "near_atoms_angstrom": {"O199": [0.0, 0.84, 0.92], "S18": [0.49, -0.16, -1.53], "H192": [0.93, -0.93, 1.19], "H191": [0.91, 1.1, 1.21], "O137": [1.73, -1.48, 1.29], "Hf53": [-1.17, 1.15, 2.46], "S7": [-2.7, -0.16, -1.45], "S21": [-1.1, 2.59, -1.47], "O155": [2.17, 1.31, 2.1], "O124": [-2.41, -0.46, 2.27], "O157": [0.02, -0.92, 3.24], "Mo17": [-1.12, -1.07, -3.01], "S39": [-1.1, -2.89, -1.45], "Mo32": [0.46, 1.67, -3.04], "S33": [2.04, 2.59, -1.49], "Hf70": [3.39, -0.21, 1.62], "O183": [-2.3, 2.53, 1.63], "Mo29": [2.05, -1.07, -3.06], "O120": [0.03, 2.74, 3.42], "O110": [-1.52, 1.0, 4.52], "Hf59": [2.19, 2.79, 3.41]}}, "change of HSE06's formation energy in a cell of twice the area, eV": 0.01, "higher_forms_without_the_electronic_search": {"HSE06": [{"eV_higher": 0.08, "net_spin_moment_mu_B": 0, "new_bonds_angstrom": {"Hf53–O199": 2.05, "H191–O199": 0.96}, "broken_bonds_angstrom": {"S30–Hf70": 3.3, "O155–H191": 3.73}}], "r²SCAN": [{"eV_higher": 0.05, "net_spin_moment_mu_B": 0, "new_bonds_angstrom": {"Hf53–O199": 2.06, "H191–O199": 0.97}, "broken_bonds_angstrom": {"S30–Hf70": 3.25, "O155–H191": 3.72}}, {"eV_higher": 0.12, "net_spin_moment_mu_B": 0, "new_bonds_angstrom": {"Hf53–O199": 1.95, "Hf58–O159": 2.55, "H191–O199": 0.99}, "broken_bonds_angstrom": {"Hf53–O155": 3.31, "O155–H191": 1.6}}, {"eV_higher": 0.34, "net_spin_moment_mu_B": 0, "new_bonds_angstrom": {"Hf53–O199": 2.1, "Hf58–O159": 2.42, "Hf73–O199": 2.04, "Hf93–O130": 2.72}, "broken_bonds_angstrom": {"Hf53–O155": 2.99, "Hf73–O141": 3.23, "Hf79–O120": 3.02}}, {"eV_higher": 1.0, "net_spin_moment_mu_B": 0, "new_bonds_angstrom": {"S18–O199": 1.64, "Hf53–O199": 2.08}}]}}], "to_add_to_HSE06's_formation_energies_eV": {"with O from amorphous HfO₂ that is in equilibrium with the element Hf": 5.25}, "charges_tried_and_not_held": {"HSE06": {"+1": "a hole lay in the stack's own filled states, wholly or in part"}, "HISS": {"−1": "the charge or a change of bonds went elsewhere in the stack"}, "r²SCAN": {"+1": "a hole lay in the stack's own filled states, wholly or in part"}}, "agreement_of_the_functionals": {"values_of_U_of_one_sign": "1 of 1", "formation_energies_of_one_sign": "3 of 3"}, "run_times": ["r²SCAN relaxation in our DFT code (198 atoms): 98 s on 16 vCPUs (AMD EPYC).", "search of the defect's forms with the learned potential PET-MAD, 2 runs (199 atoms): 249 to 402 s each on 16 vCPUs (AMD EPYC, Intel Xeon).", "r²SCAN single point with a search for lower states in our DFT code (198 atoms): 454 s on 16 vCPUs (AMD EPYC).", "r²SCAN rough single points on the proposed forms in our DFT code, 8 runs (199 atoms): 143 to 209 s each on 16 vCPUs (AMD EPYC 9755, Intel Xeon 6975P-C, Intel Xeon Platinum 8488C).", "r²SCAN relaxation in our DFT code, 25 runs (198 to 199 atoms): 13 to 37 s each on one H100.", "relaxations with a learned potential, and not DFT, 6 runs (199 atoms): 4 to 11 s each on one shared H100.", "r²SCAN single point with a search for lower states in our DFT code, 3 runs (199 atoms): 24 to 29 s each on one H100.", "HSE06 relaxation in our DFT code (198 atoms): 648 s on 16 vCPUs (AMD EPYC).", "HSE06 single point with a search for lower states in our DFT code (198 atoms): 58 s on one H200.", "HSE06 relaxation in our DFT code, 9 runs (199 to 397 atoms): 22 to 189 s each on one H100.", "HSE06 single point with a search for lower states in our DFT code, 4 runs (199 atoms): 57 to 74 s each on one H100.", "HISS single point with a search for lower states in our DFT code, 4 runs (198 to 199 atoms): 87 to 127 s each on one H100.", "TASK single point with a search for lower states in our DFT code, 3 runs (199 atoms): 23 to 26 s each on one H100.", "TASK single point with a search for lower states in our DFT code (198 atoms): 451 s on 16 vCPUs (AMD EPYC).", "HSE06 relaxation in our DFT code (396 atoms): 50 s on one H200."]}